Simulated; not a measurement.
{"formula": "Ba2Ir2GaSn3", "space_group": "Cm", "property": "Mössbauer parameters", "of": {"nucleus": "193Ir"}, "method": {"name": "r²SCAN", "program": "dft", "known_error": "These runs use's own PAW data, which differ from the ground state's."}, "notes": ["Spin–orbit coupling is left out, which can move the gradients at and beside Ir and Sn. In our tests it moved some heavy elements' by next to nothing, and Bi's in Bi₂Se₃ by over half.", "Where the asymmetry is near 1, the signs and Vzz's axis say little."], "values": {"sites": {"Ir1": {"isomer_shift_mm_per_s": 0.09, "quadrupole_splitting_mm_per_s": -1.96, "Vzz_1e21_V_per_m2": -11.8, "asymmetry": 0.71, "Vzz_axis": "along b"}, "Ir2": {"isomer_shift_mm_per_s": 0.01, "quadrupole_splitting_mm_per_s": 1.76, "Vzz_1e21_V_per_m2": 10.2, "asymmetry": 0.85, "Vzz_axis": "at 54° to its shortest bond (to Ga)"}}, "mean_isomer_shift_mm_per_s": 0.05}, "structure": {"cell": {"a": 12.633, "b": 4.365, "c": 7.55, "beta": 90.28}, "sites": [["Ba", "2a", 0, 0, 0], ["Ba", "2a", 0.1082, 0, 0.5121], ["Ir", "2a", 0.2645, 0, 0.9859], ["Ir", "2a", 0.8261, 0, 0.4972], ["Ga", "2a", 0.7403, 0, 0.8047], ["Sn", "2a", 0.3805, 0, 0.2968], ["Sn", "2a", 0.3873, 0, 0.6945], ["Sn", "2a", 0.713, 0, 0.1845]], "relaxed_in": "r²SCAN", "starting_structure": "a calculated one from the Open Quantum Materials Database"}, "ground_state": {"method": "r²SCAN", "program": "dft", "energy_above_hull_meV_per_atom": 46, "magnetic_order": "none"}, "notes_on_the_results": {"notes": ["The parameters are for atoms at rest. Velocities are for the γ ray of 73 keV. The splitting has the sign of eQVzz, for the ground level's tabulated quadrupole moment Q of +751 mb (Stone, IAEA, INDC(NDS)-0833, 2021). A site's number counts its element's sites in the structure's order.", "By Löwdin's projections in the DFT code, Ir1's d orbitals hold 8.21 electrons, and dxy + dx²−y² − (dxz + dyz)/2 − dz² is +0.02, with z along the axis of Vzz; Ir2's d orbitals hold 8.22 electrons, and dxy + dx²−y² − (dxz + dyz)/2 − dz² is −0.11, with z along the axis of Vzz. These counts move charge from anions to cations, so they compare only between sites with like neighbours, and to about 0.03 electron. A positive imbalance makes Vzz more positive, but uneven p orbitals, which aren't counted, often outweigh it.", "The isomer shift is against Ir metal, from the density at the nucleus by a straight line that is fitted to the measured shifts of 7 sites. So few sites make the known error itself unsure, and five of them are complex ions, which we calculated in salts of our own choice."]}, "run_times": {"this_property": ["r²SCAN single point with electric field gradients (8 atoms, 1,920 k-points): 50 s on 16 vCPUs (Intel Xeon).", "r²SCAN single point with electric field gradients on a coarser k-mesh as a check (8 atoms, 900 k-points): 3.5 min on 4 vCPUs (Intel Xeon).", "r²SCAN single point (8 atoms, 432 k-points): 24 s on 16 vCPUs (AMD EPYC).", "Together these used 34 vCPU-minutes."]}}